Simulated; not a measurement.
{"reaction": "[Mn(H₂O)₆]³⁺ + F⁻ ⇌ [MnF(H₂O)₅]²⁺ + H₂O", "what": "Binding of F⁻, to give Mn(III) with 1 × fluoride, at a net charge of +2", "ligand": {"name": "fluoride", "as_a_neutral_molecule": "HF", "SMILES_without_its_movable_protons,_and_with_its_donors_numbered": "[F-:1]"}, "about": "An equilibrium in water at 25 °C and infinite dilution, of the sort that decides what wet etches, cleans and polishes dissolve and keep in solution. A complex here has one central atom, and is given in its lowest form found, with whatever number of bound waters that has. Ions and ligands are crossed to fill series, so many of these species would really precipitate, polymerise or react further, or form too slowly to be seen, and none of that is considered.", "series": ["Binding of F⁻, to give M(III) with 1 × fluoride, at a net charge of +2", "Binding of L, with a charge of −1, to give Mn(III) with 1 × L, at a net charge of +2", "Binding of F⁻, to give Mn(III) with n × fluoride, at a net charge of +3 − n"], "method": {"solvent": "There are two models of the water, both inside a continuum. The fuller one gives each solute 12 explicit outer waters, beyond any that are bound to its centre. The other has no outer waters. The continuum has no hydrogen bonds, and hydrates small or highly charged ions too weakly, so without outer waters a reaction that neutralises charge is often too favourable by many powers of ten.", "structures": "The learned potential OrbMol-v2, with a cheap continuum and corrections from DFT, searched the number of bound waters, the donors, the protons' places, the shape and the conformation. The lowest forms were then relaxed in B3LYP-D4 by PySCF, in C-PCM water with SMD's radii, with def2-SVP on H to F, def2-TZVP on heavier atoms (less the main groups' f functions), and diffuse functions on N, chalcogens and halogens. They were ranked by their free energy in ωB97M-V, the main method, less 8 kJ/mol for each bound water, which is our estimate of its gain from outer waters. The lowest was given outer waters, as were any close second and any likely form with one or two more bound waters, which may last only among outer ones. The lowest of those was then taken, by that method and the potential's vibrations, or by DFT's own where those were in doubt. It's used in every method. The model with no outer waters uses the form from which that cluster was begun, which needn't be its own lowest. Except under its clusters, a species is described below as it is with no outer waters.", "outer_waters": "The learned potential searched about 250 arrangements of the outer waters on that form, and B3LYP-D4 relaxed the whole of the likeliest cluster in which the solute keeps its protons and ligands. Its vibrations are from one-sided differences of DFT's forces, less the potential's estimate of their anharmonic error. A solute X has the chemical potential of X(H₂O)₁₂, less that of (H₂O)₁₂ at a twelfth of the liquid's concentration. One minimum so stands for the liquid's many arrangements. Bound waters may come off as it relaxes, which leaves more than 12 outer ones, and those further ones are subtracted at water's own chemical potential. The solute's conformation isn't searched again among the waters, so it may keep an inner hydrogen bond that they would really open. A free ligand, or an ion with only water's ligands, usually has the mean of two or three independent searches. Any CCSD(T) value with outer waters is ωB97M-V's, plus what CCSD(T) changes in the reaction without them, in which each proton is for this counted as H₃O⁺ less H₂O. There is none if a species has another form among the waters.", "free_energies": "All methods share the terms for nuclear motion: a rigid rotor with B3LYP-D4's unscaled harmonic vibrations, from differences of its forces, with Grimme's free-rotor entropy for modes under about 100 cm⁻¹. Small imaginary wavenumbers, which waters' nearly free turns often give, count as real. The terms include the spin's multiplicity and the symmetry number, which for a complex and its clusters is that of its donors on the nearest ideal polyhedron, halved if it's chiral and its ligand isn't. A linear complex has the whole molecule's, if that is larger. Other forms, conformers and orbital degeneracy aren't counted. Solutes are at 1 mol/L, and water is the pure liquid.", "stand_ins": "So it searched again, with a closed-shell element standing in for the centre, for the forms of [MnF(H₂O)₅]²⁺. DFT relaxed both results with the real element, and the second was taken if it was clearly lower or a new form.", "energies": "Final energies are single points by PySCF, in the def2-TZVPD basis with density fitting, in SMD's continuum of water at 25 °C, with SMD18's radii for Br and I and at least 2 Å for each metal. Elements past Kr have def2's scalar-relativistic core potentials, and there is no other relativity, no spin–orbit coupling and no counterpoise correction. The second continuum is C-PCM, with 1.2 times the van der Waals radii (1.32 Å for H, and at least 2.4 Å for metals) and no surface tensions. The values in a vacuum are on the same structures. There most ions with two or more negative charges don't bind their last electrons, which only the basis holds in. Open shells are unrestricted. Several fillings of the centre's open shell were tried where its levels lie close.", "water": "With outer waters, a water molecule's chemical potential is the step from (H₂O)₁₂ to (H₂O)₁₃, by the means of about 16 searches of each. Without them, it's that of one molecule in the continuum, at 55.34 mol/L.", "properties": "Charges, spins and Wiberg's bond orders are of ωB97M-V's orbitals in SMD, in intrinsic atomic orbitals that are built on the free atoms' Hartree–Fock orbitals. The frontier levels are that calculation's too, where the lowest empty one is often a diffuse state, and the dipole is about the centre of mass.", "tests": "Of 464 species that were searched again with twice the starts, 13 came out over 14 kJ/mol lower with outer waters, which is 2.5 powers of ten in a constant, and 13 as much higher. The largest fall was 25 kJ/mol. Of 925 searches of outer waters on ions that had several, 1 ended over 25 kJ/mol above their middle one, or the lower of two. Such a stray is left out, but wouldn't be noticed in a complex with a ligand, which nearly always has only one. In 189 reactions with no outer waters, ωB97M-V/def2-QZVPPD was 2.9 kJ/mol from the main method on average (4.2% of their free energies' mean size). In 189 reactions with no outer waters, ωB97M-V by Psi4 was 0.9 kJ/mol from the main method on average (1.3% of their free energies' mean size).", "runs": "The runs below include those on rival forms, whose warnings needn't apply to the forms that are used."}, "results": [{"model": "with 12 outer waters", "equation": "[Mn(H₂O)₆]³⁺ + F⁻ ⇌ [MnF(H₂O)₅]²⁺ + H₂O", "known_error": "Against 553 binding constants that were measured, or follow from measured constants, ωB97M-V's values with 12 outer waters were 2.5 powers of ten off on average (50% of their mean size), with a mean error of +1.8. The other methods' average misses were: PBE0-D3(BJ) 3.3, r²SCAN-D4 2.9, CCSD(T) 2.5 (on 131). Between like-charged cases that differ only in the ion or the ligand, the 2741 changes were off by 67% of their measured mean size, and 92% of the 1754 of a power of ten or more had the right sign. Within one oxidation state, the 2708 changes were off by 67% of their measured mean size, and 92% of the 1736 of a power of ten or more had the right sign. The check of ωB97M-V, whose marks were 2 powers of ten, 50% and 85%, was missed. For the 270 with a ligand that we class, like this one, as binding by one donor, the mean error was +0.3, with a standard deviation of 1.9. For the 51 with this case's charges, the mean error was +0.3, with a standard deviation of 2.1. For the 4 with this ion, the mean error was −0.1. For the 44 with this ligand, the mean error was +0.1, with a standard deviation of 1.5.", "scatter": "Independent searches of one solute's outer waters scatter by about 6 kJ/mol, which here is a standard deviation of about 1.3 in the value.", "log₁₀ K of binding": {"ωB97M-V": 6.5, "PBE0-D3(BJ)": 5.4, "r²SCAN-D4": 4.9}, "agreement": "The 3 methods agree in sign, and span 1.6, or 25% of ωB97M-V's value. They share the structures and the model of the water, whose errors aren't in that spread."}, {"model": "with no outer waters", "equation": "[Mn(H₂O)₆]³⁺ + F⁻ ⇌ [MnF(H₂O)₅]²⁺ + H₂O", "known_error": "Against 553 binding constants that were measured, or follow from measured constants, ωB97M-V's values with no outer waters were 9.3 powers of ten off on average (185% of their mean size), with a mean error of +9.3. The other methods' average misses were: PBE0-D3(BJ) 10.0, r²SCAN-D4 10.1, LC-ωPBE-D3(BJ) 10.4, CCSD(T) 9.1 (on 188). Between like-charged cases that differ only in the ion or the ligand, the 2741 changes were off by 121% of their measured mean size, and 93% of the 1754 of a power of ten or more had the right sign. Within one oxidation state, the 2708 changes were off by 120% of their measured mean size, and 93% of the 1736 of a power of ten or more had the right sign. The check of ωB97M-V, whose marks were 2 powers of ten, 50% and 85%, was missed. For the 270 with a ligand that we class, like this one, as binding by one donor, the mean error was +6.9, with a standard deviation of 5.1. For the 51 with this case's charges, the mean error was +10.5, with a standard deviation of 5.4. For the 4 with this ion, the mean error was +18.1. For the 44 with this ligand, the mean error was +14.4, with a standard deviation of 3.7.", "log₁₀ K of binding": {"ωB97M-V": 29.4, "PBE0-D3(BJ)": 29.4, "r²SCAN-D4": 31.2, "LC-ωPBE-D3(BJ)": 28.6}, "agreement": "The 4 methods agree in sign, and span 2.6, or 9% of ωB97M-V's value. They share the structures and the model of the water, whose errors aren't in that spread.", "in_another_continuum": {"ωB97M-V in C-PCM": 36.4}}], "free_energy's_parts_kJ_per_mol": {"ωB97M-V energy in a vacuum": -1488.6, "ωB97M-V SMD solvation": 1331.6, "B3LYP-D4 nuclear motion, with spin and symmetry": -10.9, "total with no outer waters": -167.9, "ωB97M-V change to the model with outer waters": 130.8, "total with 12 outer waters": -37.2}, "species": [{"species": "[Mn(H₂O)₆]³⁺", "spin": "quintet", "spins_tried": ["quintet"], "ωB97M-V_⟨S²⟩": 6.028, "coordination_number": 6, "shape": "octahedral", "bonds_to_the_centre": [{"donor": "H₂O", "B3LYP-D4_lengths_Å": [1.959, 1.96, 1.96, 1.968, 2.158, 2.159], "ωB97M-V_bond_orders": [0.37, 0.37, 0.37, 0.36, 0.2, 0.19]}], "ωB97M-V_charges_e": {"Mn": 1.8, "H₂O, on average": 0.2}, "ωB97M-V_spin_on_the_centre": 3.86, "most_positive_proton": {"on": "O", "ωB97M-V_charge_e": 0.467, "B3LYP-D4_bond_length_Å": 0.977}, "ωB97M-V_levels_eV": {"highest filled": -11.719, "lowest empty": -2.936}, "ωB97M-V_dipole_D": 3.14, "ωB97M-V_SMD_solvation_energy_kJ_per_mol": -1987.3, "B3LYP-D4_zero_point_energy_kJ_per_mol": 394.2, "symmetry_number": 24, "searched": {"relaxations by the learned potential": 264, "constitutions ranked by DFT": 7, "forms that DFT began to relax": 6}, "its_clusters_with_outer_waters": [{"hydrogen_bonds_given_to_the_outer_waters": 12, "hydrogen_bonds_taken_from_them": 2, "ωB97M-V_charge_on_them_e": 1.04, "B3LYP-D4_bonds_to_the_centre_Å": {"H₂O": [1.926, 1.937, 1.943, 1.98, 2.192, 2.28]}, "ωB97M-V_chemical_potential_less_that_with_no_outer_waters_kJ_per_mol": -107.9}, {"hydrogen_bonds_given_to_the_outer_waters": 11, "hydrogen_bonds_taken_from_them": 2, "ωB97M-V_charge_on_them_e": 0.99, "B3LYP-D4_bonds_to_the_centre_Å": {"H₂O": [1.933, 1.938, 1.944, 1.977, 2.217, 2.255]}, "ωB97M-V_chemical_potential_less_that_with_no_outer_waters_kJ_per_mol": -108.4}, {"hydrogen_bonds_given_to_the_outer_waters": 12, "hydrogen_bonds_taken_from_them": 1, "ωB97M-V_charge_on_them_e": 1.03, "B3LYP-D4_bonds_to_the_centre_Å": {"H₂O": [1.927, 1.945, 1.957, 1.99, 2.166, 2.262]}, "ωB97M-V_chemical_potential_less_that_with_no_outer_waters_kJ_per_mol": -102.8}]}, {"species": "F⁻", "spin": "singlet", "ωB97M-V_most_negative_donor's_charge_e": -1.0, "ωB97M-V_levels_eV": {"highest filled": -10.196, "lowest empty": 3.901}, "ωB97M-V_dipole_D": 0.0, "ωB97M-V_SMD_solvation_energy_kJ_per_mol": -358.7, "B3LYP-D4_zero_point_energy_kJ_per_mol": 0.0, "symmetry_number": 1, "its_clusters_with_outer_waters": [{"hydrogen_bonds_given_to_the_outer_waters": 0, "hydrogen_bonds_taken_from_them": 5, "ωB97M-V_charge_on_them_e": -0.36, "ωB97M-V_chemical_potential_less_that_with_no_outer_waters_kJ_per_mol": -73.5}, {"hydrogen_bonds_given_to_the_outer_waters": 0, "hydrogen_bonds_taken_from_them": 4, "ωB97M-V_charge_on_them_e": -0.35, "ωB97M-V_chemical_potential_less_that_with_no_outer_waters_kJ_per_mol": -68.4}, {"hydrogen_bonds_given_to_the_outer_waters": 0, "hydrogen_bonds_taken_from_them": 4, "ωB97M-V_charge_on_them_e": -0.33, "ωB97M-V_chemical_potential_less_that_with_no_outer_waters_kJ_per_mol": -70.5}]}, {"species": "[MnF(H₂O)₅]²⁺", "spin": "quintet", "spins_tried": ["quintet"], "ωB97M-V_⟨S²⟩": 6.027, "coordination_number": 6, "shape": "octahedral", "opposite_each_other": ["F and H₂O", "H₂O and H₂O", "H₂O and H₂O"], "bonds_to_the_centre": [{"donor": "F", "B3LYP-D4_lengths_Å": [1.76], "ωB97M-V_bond_orders": [0.66]}, {"donor": "H₂O", "B3LYP-D4_lengths_Å": [1.968, 2.068, 2.07, 2.137, 2.142], "ωB97M-V_bond_orders": [0.33, 0.26, 0.26, 0.21, 0.21]}], "ωB97M-V_charges_e": {"Mn": 1.78, "F": -0.57, "H₂O, on average": 0.16}, "ωB97M-V_spin_on_the_centre": 3.82, "most_positive_proton": {"on": "O", "ωB97M-V_charge_e": 0.462, "B3LYP-D4_bond_length_Å": 0.975}, "ωB97M-V_levels_eV": {"highest filled": -11.335, "lowest empty": -2.068}, "ωB97M-V_dipole_D": 9.74, "ωB97M-V_SMD_solvation_energy_kJ_per_mol": -983.5, "B3LYP-D4_zero_point_energy_kJ_per_mol": 331.4, "symmetry_number": 4, "searched": {"relaxations by the learned potential": 264, "constitutions ranked by DFT": 13, "forms that DFT began to relax": 14}, "B3LYP-D4_harmonic_wavenumbers_cm⁻¹": "60 92 105 109 110 128 135 143 162 170 184 189 194 209 215 343 349 382 419 430 439 446 460 504 613 620 625 652 682 768 1573 1578 1578 1579 1585 3695 3720 3721 3730 3732 3770 3796 3797 3804 3807", "B3LYP-D4_atoms_Å": "Mn 0.000 0.000 0.000; F 0.881 0.690 1.358; O 1.736 -1.031 -0.700; O -0.527 -1.654 1.125; O -0.965 -0.746 -1.545; O -1.855 0.942 0.511; O 0.507 1.611 -1.197; H 1.978 -0.872 -1.629; H 1.732 -1.997 -0.586; H -0.562 -1.545 2.092; H -1.343 -2.118 0.869; H -0.666 -1.608 -1.890; H -1.938 -0.776 -1.484; H -1.848 1.915 0.496; H -2.220 0.692 1.377; H 0.739 2.447 -0.757; H -0.114 1.835 -1.912", "its_clusters_with_outer_waters": [{"hydrogen_bonds_given_to_the_outer_waters": 10, "hydrogen_bonds_taken_from_them": 1, "ωB97M-V_charge_on_them_e": 0.8, "B3LYP-D4_bonds_to_the_centre_Å": {"F": [1.803], "H₂O": [1.953, 1.965, 2.013, 2.235, 2.241]}, "ωB97M-V_chemical_potential_less_that_with_no_outer_waters_kJ_per_mol": -55.5}], "the_first_cluster's_B3LYP-D4_atoms_Å": "Mn 0.000 0.000 0.000; F 1.496 -0.168 0.992; O 0.478 -1.836 -1.183; O -0.995 -1.172 1.300; O -1.676 0.222 -0.977; O -0.609 1.804 1.181; O 1.016 1.060 -1.306; H 0.305 -1.697 -2.146; H -0.141 -2.549 -0.914; H -1.713 -0.663 1.772; H -1.408 -1.962 0.841; H -2.043 -0.540 -1.518; H -1.857 1.073 -1.478; H -0.838 2.598 0.630; H -1.409 1.570 1.709; H 1.530 1.869 -0.982; H 0.635 1.243 -2.211; O -2.451 5.975 0.858; H -3.270 6.204 0.390; H -2.740 5.736 1.753; O -1.043 3.993 -0.351; H -1.553 4.725 0.084; H -0.173 4.364 -0.568; O -0.258 -1.326 -3.782; H -0.184 -0.348 -3.894; H 0.133 -1.726 -4.573; O -2.632 0.540 2.522; H -3.559 0.616 2.251; H -2.629 0.522 3.514; O -2.530 -5.713 0.534; H -3.491 -5.830 0.600; H -2.244 -6.399 -0.090; O -2.574 -1.778 -2.448; H -3.400 -1.623 -2.931; H -1.844 -1.734 -3.112; O -0.076 1.414 -3.701; H 0.368 1.979 -4.351; H -0.881 1.901 -3.401; O -2.113 2.471 -2.283; H -1.789 3.148 -1.632; H -3.028 2.702 -2.503; O -1.741 -3.194 -0.210; H -2.060 -4.099 0.025; H -2.250 -2.885 -0.989; O -2.446 0.481 5.226; H -2.842 -0.304 5.637; H -2.868 1.231 5.676; O 1.690 2.945 2.216; H 1.469 3.784 2.648; H 0.823 2.521 2.016; O 2.407 3.078 -0.409; H 2.189 3.136 0.557; H 2.150 3.934 -0.785"}], "run_times": ["a search by a learned potential (OrbMol-v2, with a cheap continuum), with single points by B3LYP-D4 in C-PCM water in PySCF, 2 runs (3 to 22 atoms): 18 to 271 s each on 8 vCPUs (AMD EPYC).", "relaxation of the likeliest forms by B3LYP-D4 in C-PCM water, in PySCF, 4 runs (17 to 22 atoms): 211 to 941 s each on 8 vCPUs (AMD EPYC, Intel Xeon).", "a search by a learned potential (OrbMol-v2, with a cheap continuum), with single points and forces by B3LYP-D4 in C-PCM water in PySCF, 2 runs (17 to 22 atoms): 179 to 220 s each on 8 vCPUs (AMD EPYC, Intel Xeon).", "relaxation of the likeliest forms by B3LYP-D4 in C-PCM water, in PySCF (3 atoms): 17 s on 4 vCPUs (AMD EPYC).", "vibrations by B3LYP-D4 in C-PCM water, in PySCF (3 atoms): 5 s on 4 vCPUs (AMD EPYC).", "def2-TZVPD single points in PySCF, in four functionals in SMD water, and in ωB97M-V also in C-PCM and a vacuum, 8 runs (1 to 19 atoms): 8 to 633 s each on 4 vCPUs (AMD EPYC, Intel Xeon).", "vibrations by B3LYP-D4 in C-PCM water, in PySCF, 3 runs (17 to 19 atoms): 241 to 348 s each on 16 vCPUs (AMD EPYC).", "a search of outer waters by a learned potential (OrbMol-v2, with a cheap continuum), 7 runs (37 to 55 atoms): 409 to 1,301 s each on 32 vCPUs (AMD EPYC, Intel Xeon).", "relaxation with outer waters by B3LYP-D4 in C-PCM water, in PySCF, 7 runs (37 to 55 atoms): 219 to 1,285 s each on 16 vCPUs (AMD EPYC).", "vibrations with outer waters by B3LYP-D4 in C-PCM water, in PySCF, 15 runs (37 to 55 atoms): 590 to 3,670 s each on 32 vCPUs (AMD EPYC, Intel Xeon).", "def2-TZVPD single points in PySCF, in three functionals in SMD water, 4 runs (53 to 55 atoms): 1,217 to 1,653 s each on 16 vCPUs (AMD EPYC).", "single point by B3LYP-D4 in C-PCM water, in PySCF (1 atoms): 10 s on 4 vCPUs (AMD EPYC).", "def2-TZVPD single points in PySCF, in three functionals in SMD water, 3 runs (37 atoms): 510 to 528 s each on 8 vCPUs (AMD EPYC).", "a search by a learned potential (OrbMol-v2, with a cheap continuum and a closed-shell stand-in for the centre), with single points and forces by B3LYP-D4 in C-PCM water in PySCF (17 atoms): 259 s on 8 vCPUs (Intel Xeon)."]}